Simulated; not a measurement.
{"formula": "CeCuSn", "space_group": "P6_3/mmc", "property": "optical response and colour of a metal", "method": {"name": "r²SCAN", "program": "dft", "known_error": "In our tests on 21 metals, its reflectance near 633 nm missed the measured one by 4 percentage points in the median, but by 19 to 28 in copper, TiN and AuAl₂, and in an earlier test by 38 in VN."}, "notes": ["The spectrum is that of independent particles, without local fields or spin–orbit coupling. The free electrons' damping isn't calculated, but taken as 0.1 eV. The transitions between bands are smeared by 0.1 eV, and their lifetimes, which would smooth peaks and dips, are left out.", "A reflectance is a flat surface's at normal incidence, and the colour is that of its mirror reflection in daylight. They and ε are means over polarisations. The film is free-standing and has that mean ε, and the sunlight is AM1.5G. The sphere is far smaller than the wavelength, and a value for a range is a mean over photon energy. The dip is the lowest clear local minimum from 390 to 750 nm, and its place is only rough.", "r²SCAN puts the filled d bands of Cu too high, so any transitions from them begin too low, in a true metal by some tenths of an eV. These are the figures of the magnetic order that is given, and can change much with that order. The plasma energy and colour can be far off if the moments are false. Correlation, which makes the electrons of a narrow f band heavier, is left out, so the real plasma energies are probably lower. r²SCAN misplaces the f levels of Ce, so the transitions from or to them are unreliable.", "The lowest plasmon is taken as the first energy at which ε₁ rises through zero with an ε₂ under 2, or under 5 if that zero is sharp. The strongest peak of energy loss can lie far higher. Over 8 eV ε₁ often grazes zero, so the plasmon can be many eV wide, and another zero could have counted. Its energy hasn't been tested against measurement.", "The remaining notes are on the crystal's structure and ground state.", "A real form can lie above another if it is made at high pressure or temperature. DFT can also misrank two forms, as r²SCAN puts rutile above anatase, and hcp Co above bcc.", "r²SCAN leaves the 4f electron of trivalent Ce at the Fermi level, which can make an insulator a metal. A partly filled 4f shell has several states in r²SCAN, and a calculation can end in one that is up to 0.1 eV per atom above the lowest.", "r²SCAN can give a metal moments that are too large, or that the real one lacks, and can choose the wrong order."], "caution": "The crystal's structure or ground state is in some doubt; see the notes after the results.", "structure": {"cell": {"a": 4.533, "c": 8.24}, "sites": [["Ce", "2a", 0, 0, 0], ["Cu", "2c", "1/3", "2/3", 0.25], ["Sn", "2d", "1/3", "2/3", 0.75]], "relaxed_in": "r²SCAN", "starting_structure": "a calculated one from the Materials Project"}, "values": {"unscreened_plasma_energy_of_free_electrons_eV": 1.63, "least_unscreened_plasma_energy_over_polarisations_eV": 1.03, "polarisation_of_plasmon_and_onset": "across c", "lowest_plasmon_eV": 12.71, "interband_onset_eV": null, "reflectance_percent": {"450 nm": 35, "550 nm": 45, "633 nm": 48, "650 nm": 50}, "permittivity_at_633_nm": {"ε1": 0.13, "ε2": 15}, "dip_in_reflectance": {"wavelength_nm": 430, "reflectance_percent": 34}, "interband_ε2": {"0.5 eV": 13, "0.75 eV": 13, "1 eV": 40, "1.25 eV": 32, "1.5 eV": 27, "2 eV": 14, "3 eV": 9.6, "5 eV": 10}, "colour_CIELAB": {"L*": 73, "a*": 0, "b*": 10, "C*": 10}, "sunlight_absorbed_by_an_opaque_piece_percent": 50, "daylight_through_a_10_nm_film_percent": 34, "width_of_hyperbolic_range_eV": 0.0, "absorption_of_a_small_sphere_in_water_um2_per_um3": {"400 to 700 nm": 18, "700 to 1350 nm": 4.8}, "mean_interband_ε2_from_800_to_2500_nm": 26}, "ground_state": {"method": "r²SCAN", "program": "dft", "energy_above_hull_meV_per_atom": 9, "magnetic_order": "ferromagnetic", "kind_of_order_is_decided_in_this_method": false}, "notes_on_the_results": {"notes": ["The DFT code chose how many empty bands to sum for the spectrum, and its ε₁ includes the higher ones' part at each photon energy. The spectrum's run starts from the saved density of an earlier SCF, which was checked to have the ground state's energy and moments. That SCF may have taken several tries, with other starts or solvers. Those count in the run's time, but not in its input, iterations or warnings.", "The free electrons' plasma energy is 1.63 eV (1.9 across c and 1.0 along c). The plasmon is given for light polarised across c, where the crystal conducts best. That polarisation's ε₁ first rises through zero at 0.31 eV, but with an ε₂ of 21 that is too damped to count as a plasmon. The lowest zero that is sharp, or has little loss, is the plasmon at 12.71 eV.", "Up to 8 eV, the mean ε₂ of the transitions between bands has local peaks of 43 at 1.1 eV and 12 at 3.3 eV. For light polarised across c, the ε₂ of the transitions between bands is already over 1 at 0.3 eV, the lowest energy that is looked at, so no onset is given. A clear window, in which it stays under 1 just above the plasmon, is looked for only where the plasmon lies under 5 eV.", "At 633 nm, by axis, ε is −0.96 + 15i across c and 2.3 + 13i along c. Depending on the polarisation, it reflects 50% across c and 44% along c, a contrast of 6 points.", "Between 0.5 and 5 eV, a small sphere of it in water absorbs with its most prominent peak at 2.64 eV, where its cross-section for each volume is 22 μm² per μm³ and ε is 1.4 + 9.6i for the polarisation that absorbs most. By 5 eV that cross-section has risen further, to 55. The sphere's plasmon needs ε₁ near −3.5 and a small ε₂.", "From 1.18 eV to 1.64 eV, ε₁ is negative for one polarisation and positive for another, and that is the widest of several such stretches. But to count as hyperbolic it has to be larger in size than ε₂ in both, and no such range is 0.05 eV wide. Within that stretch it comes nearest at 1.32 eV, where ε is 11 + 28i across c and −7.3 + 28i along c.", "The remaining notes are on the crystal's structure and ground state.", "The crystal lies 9 meV per atom above another structure of this formula, one from OQMD in space group F-43m.", "The magnetic order is undecided, since the lowest states are too close to rank with confidence."]}, "run_times": {"this_property": ["r²SCAN single point with independent-particle optics (6 atoms, 864 k-points, k·p interpolation between the k-points, spin-polarised): 24 min on 16 vCPUs (Intel Xeon)."]}}